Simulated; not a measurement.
{"formula": "C10H18O5", "space_group": "C2", "property": "orbital make-up of the electronic states", "method": {"name": "r²SCAN+rVV10, with Löwdin's projections of the states", "program": "our DFT code", "known_error": "In our tests on 61 crystals, our DFT code and VASP agreed within 0.05 eV on a centre and 1 point on a share nine times in ten, but another choice of orbitals often changes a share by 10 to 60% of itself, and typically moves a centre by 0.1 eV, or by 0.3 for an early metal's d and 0.7 for a metal's p."}, "notes": ["Our DFT code projects the states on free atoms' orbitals, made orthogonal by Löwdin's method, and our own script averages over energy, so counts and shares are approximate.", "A shell's centre is the mean energy of the middle 80% of its filled states, over all its element's atoms, and its marks are the means around their 10% and 90% points. Its count includes its share of the bonds, so a formally empty shell has one too.", "What a shell has below the lowest energy that is counted, as in the 2s bands of N, O and F, is left out, so its count can be short.", "Energies are from the valence-band top, and states are counted down to −12 eV. A shell may have gaps between its marks, so its centre is a mean and needn't be a level. Weight in a distant band can pull a mark far out, and the centre too.", "The shares of the highest filled and the lowest empty state are means over any states that are degenerate with them. Those within 0.3 eV can differ, since a flatter band nearby can outweigh that state.", "The rest of the states lies in shells that aren't named, such as most elements' outer s, or in no orbital, as between the atoms.", "The remaining notes are on the crystal's structure and ground state.", "In a crystal of molecules, the gap in r²SCAN+rVV10 was typically 35 to 45% narrower than by G₀W₀ in our tests."], "values": {"filled_shells": {"C 2p": {"electrons_per_atom": 2.7, "centre_eV": -4.64, "lower_mark_eV": -8.3, "upper_mark_eV": -1.6}, "H 1s": {"electrons_per_atom": 0.7, "centre_eV": -4.73, "lower_mark_eV": -9.1, "upper_mark_eV": -1.3}, "O 2p": {"electrons_per_atom": 4.6, "centre_eV": -3.27, "lower_mark_eV": -8.1, "upper_mark_eV": -0.3}}, "shares_within_0.3_eV_of_the_valence_band_top_percent": {"O 2p": 65, "C 2p": 19, "H 1s": 13, "the rest": 3}, "shares_within_0.3_eV_of_the_conduction_band_bottom_percent": {"H 1s": 43, "C 2p": 17, "O 2p": 1, "the rest": 39}, "shares_of_the_highest_filled_state_percent": {"O 2p": 67, "C 2p": 16, "H 1s": 14, "the rest": 3}, "shares_of_the_lowest_empty_state_percent": {"H 1s": 44, "C 2p": 17, "O 2p": 1, "the rest": 39}}, "structure": {"cell": {"a": 8.691, "b": 6.716, "c": 17.679, "beta": 90.71}, "sites": [["C", "4c", 0.05, 0, 0.1639], ["C", "4c", 0.1164, 0.502, 0.6842], ["C", "4c", 0.1425, 0.5074, 0.1271], ["C", "4c", 0.1456, 0.4162, 0.6061], ["C", "4c", 0.159, 0.2848, 0.1204], ["C", "4c", 0.2138, 0.0162, 0.1973], ["C", "4c", 0.2133, 0.2172, 0.0429], ["C", "4c", 0.2219, 0.0048, 0.2826], ["C", "4c", 0.206, 0.0511, 0.6358], ["C", "4c", 0.2301, 0.7592, 0.3765], ["H", "4c", 0.0355, 0.9556, 0.7949], ["H", "4c", 0.0449, 0.8944, 0.1168], ["H", "4c", 0.0458, 0.4003, 0.7176], ["H", "4c", 0.052, 0.5574, 0.0882], ["H", "4c", 0.0439, 0.348, 0.5793], ["H", "4c", 0.0605, 0.6469, 0.6825], ["H", "4c", 0.1108, 0.5479, 0.1846], ["H", "4c", 0.1098, 0.0577, 0.6754], ["H", "4c", 0.1337, 0.2636, -0.0019], ["H", "4c", 0.1437, 0.7562, 0.4214], ["H", "4c", 0.1552, 0.1293, 0.306], ["H", "4c", 0.1621, 0.823, 0.5683], ["H", "4c", 0.1735, 0.7806, 0.9681], ["H", "4c", 0.2037, 0.4594, 0.3381], ["H", "4c", 0.2239, 0.0556, 0.0412], ["H", "4c", 0.2092, 0.4043, 0.8269], ["H", "4c", 0.2498, 0.5816, 0.1128], ["H", "4c", 0.248, 0.0274, 0.4852], ["O", "4c", 0.0152, 0.1965, 0.1385], ["O", "4c", 0.1569, 0.8202, 0.3068], ["O", "4c", 0.1558, 0.9693, 0.5656], ["O", "4c", 0.2023, 0.5757, 0.5613], ["O", "4c", 0.2373, 0.7126, 0.8229]], "relaxed_in": "r²SCAN+rVV10", "starting_structure": "a measured one from the Crystallography Open Database"}, "ground_state": {"method": "r²SCAN+rVV10", "program": "our DFT code", "energy_above_hull_meV_per_atom": 179, "magnetic_order": "none"}, "notes_on_the_results": {"notes": ["The remaining notes are on the crystal's structure and ground state.", "Its volume ends 6% smaller than in the measured structure from which it began. The calculation leaves out thermal and zero-point expansion."]}, "run_times": {"this_property": ["Our DFT code, r²SCAN+rVV10 single point with density of states (66 atoms, 75 k-points, 484-point k-mesh for the density of states): 2.2 min on 16 vCPUs (AMD EPYC)."]}}